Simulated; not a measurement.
{"series": "Dopants on 6.25% of the S sites of 2H-MoS₂ (2.3×10²¹ cm⁻³)", "what_changes": "the dopant", "about": "These values are gathered from the members' own records, and the series may have further members that aren't given here. A pair of members is compared in the methods that have both. The methods disagree on it if two put it in opposite orders, each by more than any stated margin, and it's otherwise too close to tell if one is within that margin. Signs are counted likewise. A percentage is null where the mean size is within the margin. Agreement between methods doesn't show that they're right.", "quantities": [{"quantity": "free electrons for each dopant, with holes negative", "methods_and_checks": ["Plane-wave PAW calculations in VASP 6.6.1 (our patched build) of ordered supercells with the undoped lattice, on r²SCAN's structures (with rVV10 in a layered host), with no spin–orbit coupling. Our own script unfolds their bands onto the host's."], "agreement": {"margin": 0.15, "all methods": {"on_each_pair's_order": {"agree": 14, "disagree": 0, "too_close_to_tell": 7}}, "LAK against HSE06": {"on_each_pair's_order": {"agree": 14, "disagree": 0, "too_close_to_tell": 7}, "mean_difference": 0.0, "mean_absolute_difference_as_percent_of_the_mean_size": 0.0}, "r²SCAN against HSE06": {"on_each_pair's_order": {"agree": 8, "disagree": 0, "too_close_to_tell": 7}, "mean_difference": 0.0, "mean_absolute_difference_as_percent_of_the_mean_size": 0.0}, "TASK against HSE06": {"on_each_pair's_order": {"agree": 8, "disagree": 0, "too_close_to_tell": 7}, "mean_difference": 0.0, "mean_absolute_difference_as_percent_of_the_mean_size": 0.0}}}, {"quantity": "the gap between the cell's own filled and empty bands, at the undoped lattice, in eV", "methods_and_checks": ["Plane-wave PAW calculations in VASP 6.6.1 (our patched build) of ordered supercells with the undoped lattice, on r²SCAN's structures (with rVV10 in a layered host), with no spin–orbit coupling. Our own script unfolds their bands onto the host's. It's over the k-points that were run, and counts the dopant's own bands. It's negative where they overlap, and isn't given where the carriers are clearly free or a band is partly filled."], "agreement": {"margin": 0.01, "all methods": {"on_each_pair's_order": {"agree": 5, "disagree": 0, "too_close_to_tell": 1}}, "r²SCAN against HSE06": {"on_each_pair's_order": {"agree": 5, "disagree": 0, "too_close_to_tell": 1}, "mean_difference": -0.48, "mean_absolute_difference_as_percent_of_the_mean_size": 38.6}, "TASK against HSE06": {"on_each_pair's_order": {"agree": 5, "disagree": 0, "too_close_to_tell": 1}, "mean_difference": -0.407, "mean_absolute_difference_as_percent_of_the_mean_size": 32.7}, "LAK against HSE06": {"on_each_pair's_order": {"agree": 5, "disagree": 0, "too_close_to_tell": 1}, "mean_difference": -0.416, "mean_absolute_difference_as_percent_of_the_mean_size": 33.4}}}, {"quantity": "the change in the gap between the host's band edges, at the undoped lattice, in eV", "methods_and_checks": ["Plane-wave PAW calculations in VASP 6.6.1 (our patched build) of ordered supercells with the undoped lattice, on r²SCAN's structures (with rVV10 in a layered host), with no spin–orbit coupling. Our own script unfolds their bands onto the host's. None of these functionals has the carriers' dynamical screening, which narrows a real doped crystal's gap, and only the hybrid has part of their exchange. The gap's narrowing by carriers missed our check: for Si in β-Ga₂O₃ and Zn in GaAs, HSE06 gave only about 12% of that inferred from measurements, and the meta-GGAs about 5%. It missed our check on the differences between one host's dopants. The array's shape matters. For 147 dopants in two shapes of cell, scaled to one concentration, r²SCAN's change of gap differed by a median of 0.012 eV (28% of it), and for one in ten by over 0.04 eV, or more than its own size. The edges are the host's own, at Γ and at 0.53 of the way from Γ to K, and each is the mean of any states that the dopant splits, at one k-point of the cell. Its own states, a split-off one or another valley may lie further into the gap."], "agreement": {"margin": 0.01, "all methods": {"on_each_pair's_order": {"agree": 26, "disagree": 0, "too_close_to_tell": 2}}, "TASK against r²SCAN": {"on_each_pair's_order": {"agree": 27, "disagree": 0, "too_close_to_tell": 1}, "mean_difference": -0.0221, "mean_absolute_difference_as_percent_of_the_mean_size": 17.6}, "LAK against r²SCAN": {"on_each_pair's_order": {"agree": 26, "disagree": 0, "too_close_to_tell": 2}, "mean_difference": -0.0025, "mean_absolute_difference_as_percent_of_the_mean_size": 6.6}, "HSE06 against r²SCAN": {"on_each_pair's_order": {"agree": 20, "disagree": 0, "too_close_to_tell": 1}, "mean_difference": -0.0461, "mean_absolute_difference_as_percent_of_the_mean_size": 51.0}}}, {"quantity": "the change in the gap once the lattice is free, in eV", "methods_and_checks": ["Plane-wave PAW calculations in VASP 6.6.1 (our patched build) of ordered supercells with the undoped lattice, on r²SCAN's structures (with rVV10 in a layered host), with no spin–orbit coupling. Our own script unfolds their bands onto the host's. None of these functionals has the carriers' dynamical screening, which narrows a real doped crystal's gap, and only the hybrid has part of their exchange. The gap's narrowing by carriers missed our check: for Si in β-Ga₂O₃ and Zn in GaAs, HSE06 gave only about 12% of that inferred from measurements, and the meta-GGAs about 5%. It missed our check on the differences between one host's dopants. The array's shape matters. For 147 dopants in two shapes of cell, scaled to one concentration, r²SCAN's change of gap differed by a median of 0.012 eV (28% of it), and for one in ten by over 0.04 eV, or more than its own size. The edges are the host's own, at Γ and at 0.53 of the way from Γ to K, and each is the mean of any states that the dopant splits, at one k-point of the cell. Its own states, a split-off one or another valley may lie further into the gap. To that is added the undoped host's change of gap, in r²SCAN+rVV10, under the strain that would free the doped cell."], "agreement": {"margin": 0.01, "all methods": {"on_each_pair's_order": {"agree": 25, "disagree": 0, "too_close_to_tell": 3}}, "TASK against r²SCAN": {"on_each_pair's_order": {"agree": 25, "disagree": 0, "too_close_to_tell": 3}, "mean_difference": -0.022, "mean_absolute_difference_as_percent_of_the_mean_size": 21.1}, "LAK against r²SCAN": {"on_each_pair's_order": {"agree": 25, "disagree": 0, "too_close_to_tell": 3}, "mean_difference": -0.00238, "mean_absolute_difference_as_percent_of_the_mean_size": 7.6}, "HSE06 against r²SCAN": {"on_each_pair's_order": {"agree": 19, "disagree": 0, "too_close_to_tell": 2}, "mean_difference": -0.0457, "mean_absolute_difference_as_percent_of_the_mean_size": 53.2}}}, {"quantity": "the lattice's mean linear strain over the dopants' density, in Å³", "methods_and_checks": ["r²SCAN+rVV10 in VASP 6.6.1 (our patched build): the stress of an ordered supercell, relaxed at the undoped lattice, over the host's stiffness. Against measured lattices, for 17 dopants in Si, Ge, diamond, GaAs, GaSb and two oxides, the median error in the strain over the dopants' density was 0.25 Å³, or 9%, with every sign right, which passed our check. In those oxides, Nb's in SrTiO₃ was 1% too large, and Sn's in In₂O₃ 37% too small. It has no layered host."]}, {"quantity": "the strain across c over the dopants' density, in Å³", "methods_and_checks": ["r²SCAN+rVV10 in VASP 6.6.1 (our patched build): the stress of an ordered supercell, relaxed at the undoped lattice, over the host's stiffness. Against measured lattices, for 17 dopants in Si, Ge, diamond, GaAs, GaSb and two oxides, the median error in the strain over the dopants' density was 0.25 Å³, or 9%, with every sign right, which passed our check. In those oxides, Nb's in SrTiO₃ was 1% too large, and Sn's in In₂O₃ 37% too small. It has no layered host."]}, {"quantity": "the strain along c over the dopants' density, in Å³", "methods_and_checks": ["r²SCAN+rVV10 in VASP 6.6.1 (our patched build): the stress of an ordered supercell, relaxed at the undoped lattice, over the host's stiffness. Against measured lattices, for 17 dopants in Si, Ge, diamond, GaAs, GaSb and two oxides, the median error in the strain over the dopants' density was 0.25 Å³, or 9%, with every sign right, which passed our check. In those oxides, Nb's in SrTiO₃ was 1% too large, and Sn's in In₂O₃ 37% too small. It has no layered host."]}, {"quantity": "the scattering potential for electrons, in eV Å³", "methods_and_checks": ["Plane-wave PAW calculations in VASP 6.6.1 (our patched build) of ordered supercells with the undoped lattice, on r²SCAN's structures (with rVV10 in a layered host), with no spin–orbit coupling. Our own script unfolds their bands onto the host's. The array folds host states near the conduction edge onto each other, and the dopant's self-consistent potential mixes them. The scattering potential is the root-mean-square matrix element between those that first become nearly level, about 0.02 eV from the edge and 1.14 Å⁻¹ apart, times the cell's volume. Where a second band is nearly level at the same wavevector, the mean includes the element with it too, which may be zero by symmetry. In the Born approximation the rate of scattering between them goes as its square. It isn't a mobility, and says nothing of scattering between other states. It's left out where the dopant mixes them strongly with further levels. It hasn't been checked against measurements."], "agreement": {"margin": 10.0, "all methods": {"on_each_pair's_order": {"agree": 3, "disagree": 0, "too_close_to_tell": 3}}, "TASK against r²SCAN": {"on_each_pair's_order": {"agree": 3, "disagree": 0, "too_close_to_tell": 3}, "mean_difference": 0.0, "mean_absolute_difference_as_percent_of_the_mean_size": 5.1}, "LAK against r²SCAN": {"on_each_pair's_order": {"agree": 3, "disagree": 0, "too_close_to_tell": 3}, "mean_difference": -1.5, "mean_absolute_difference_as_percent_of_the_mean_size": 7.6}, "HSE06 against r²SCAN": {"on_each_pair's_order": {"agree": 0, "disagree": 0, "too_close_to_tell": 3}, "mean_difference": 1.0, "mean_absolute_difference_as_percent_of_the_mean_size": 8.6}}}, {"quantity": "the holes' optical mass, in free electron masses", "methods_and_checks": ["Plane-wave PAW calculations in VASP 6.6.1 (our patched build) of ordered supercells with the undoped lattice, on r²SCAN's structures (with rVV10 in a layered host), with no spin–orbit coupling. Our own script unfolds their bands onto the host's. The masses missed our check against measured plasma energies: for 10 pairs of host and dopant, HSE06's median error was 32%, and the meta-GGAs' 19 to 34%. In HSE06, Mo in In₂O₃ got no mass, and counts as a miss. P in Ge was within 1%, Sn in In₂O₃ about 10% too light, C in GaAs 45% too heavy, and Nb in SrTiO₃ 65% too light. Two labs' masses for Al in ZnO themselves differ by a factor of 1.8. Between two shapes of cell, for 120 donors and acceptors in r²SCAN, the dopant's effect on the Fermi level differed by a median of 0.006 eV (2% of its depth), and for one in ten by over 0.04 eV (9%). Its effect on the mass differed by under 4% of the mass for nine in ten."]}, {"quantity": "the holes' optical mass over that of the undoped host's rigid bands with as many, less one, in %", "methods_and_checks": ["Plane-wave PAW calculations in VASP 6.6.1 (our patched build) of ordered supercells with the undoped lattice, on r²SCAN's structures (with rVV10 in a layered host), with no spin–orbit coupling. Our own script unfolds their bands onto the host's. Between two shapes of cell, for 120 donors and acceptors in r²SCAN, the dopant's effect on the Fermi level differed by a median of 0.006 eV (2% of its depth), and for one in ten by over 0.04 eV (9%). Its effect on the mass differed by under 4% of the mass for nine in ten."]}]}